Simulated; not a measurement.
{"formula": "Mg2Al", "space_group": "P-62m", "property": "Bader charges", "method": {"name": "r²SCAN, with Bader's analysis of the density", "program": "our DFT code", "known_error": "In our tests on over 100 crystals, our DFT code's and VASP's mean charges of an element differed by 0.01 e in the median, and by about 0.3 e at most, in perchlorates, where our DFT code's match a calculation with all the electrons."}, "notes": ["Sites are numbered by element in the order of the structure's list, and are given only where an element's atoms differ by 0.05 e or more.", "A Bader charge is not an oxidation state: in a salt it's usually smaller, and in an alloy it also counts how the atoms share the space.", "Our own script averages the atoms' charges, and gives any maximum of the density on a bond between two like atoms of a non-metal or metalloid to those atoms.", "Electrons between the atoms, as in an electride, count as an atom's unless the density has a maximum there."], "values": {"mean_charges_e": {"Mg": 1.39, "Al": -2.78}, "charges_of_unlike_sites_e": {"Mg1": 1.42, "Mg2": 1.36, "Al1": -2.97, "Al2": -2.69}, "mean_basin_volumes_Å3": {"Mg": 8.1, "Al": 44.7}}, "structure": {"cell": {"a": 8.161, "c": 3.168}, "sites": [["Mg", "3f", 0.37, 0, 0], ["Mg", "3g", 0.707, 0, 0.5], ["Al", "1a", 0, 0, 0], ["Al", "2d", "1/3", "2/3", 0.5]], "relaxed_in": "r²SCAN", "starting_structure": "a calculated one from the Alexandria database"}, "ground_state": {"method": "r²SCAN", "program": "our DFT code", "energy_above_hull_meV_per_atom": 27, "magnetic_order": "none"}, "run_times": {"this_property": ["Our DFT code, r²SCAN single point with Bader charges (9 atoms, 576 k-points): 21 s on 4 vCPUs (AMD EPYC)."]}}